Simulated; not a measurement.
{"formula": "SiO2", "space_group": "P3_221", "property": "point defect", "of": {"defect": "Gd on Si's site"}, "method": {"name": "HSE06 supercell at one k-point, with the atoms relaxed from where r²SCAN left them after a search in PBEsol, and corrected for its size, with the 4f electrons of Gd held in the core, as many as Gd³⁺ has", "program": "VASP 6.6.1, with our DFT code for the band gap and the permittivities, and pydefect 0.10.1 for the correction", "known_error": "This sort of defect wasn't checked systematically, but donors' levels deeper than 0.1 eV were 0.3 eV from measured ones on average, and anion vacancies' 0.5 eV; any level at which the 4f shell of Gd gains or loses an electron is missing, and so is any charge that needs one; those tests had no relaxation in the hybrid. This method failed a later check on impurities of many sorts, though it would have passed without the cases in Ge. It missed 11 of 52 measured levels, and we allowed at most a fifth. With each missed one put at a band edge, it was off by 17% of the gap on average, and a guess of mid-gap by 24%. That leaves out 54 more, which it hadn't settled or hadn't been run for. Of the 33 in hosts other than Ge it missed 2, and was off by 9%, against that guess's 24%."}, "notes": ["Charges from +3 to −1 were calculated, in a supercell of 72 atoms whose images lie 9.8 Å apart. There, at one mean-value k-point, away from Γ, VASP relaxed 28 defect structures with PBEsol, and then, with r²SCAN, the best at each charge that the defect held. A relaxation stops, often at its first step in the second functional, once it is predicted to gain under 4 meV more in the first or 8 meV in the second, and that gain is counted. One that runs out of steps may have up to 50 meV left. The size correction (after Kumagai and Oba) uses a static permittivity of 4.4 to 4.6 by axis.", "Each charge's spin was chosen at a k-point that splits degenerate levels, and in PBEsol unless another came close there, so a higher one may be the true one. Only the nearest neighbours are listed, so longer bonds may be left out.", "The remaining notes are on the crystal's structure and ground state.", "The gap in r²SCAN is typically 20 to 30% too narrow, by our tests."], "caution": "Some of these results are doubtful; see the notes after them.", "structure": {"cell": {"a": 4.923, "c": 5.418}, "sites": [["Si", "3a", 0.4693, 0, "2/3"], ["O", "6c", 0.1448, 0.7315, 0.5483]], "relaxed_in": "r²SCAN", "starting_structure": "a measured one from the Crystallography Open Database"}, "values": {"stable_charges": null, "transition_levels": null}, "ground_state": {"method": "r²SCAN", "program": "our DFT code", "energy_above_hull_meV_per_atom": 0, "magnetic_order": "none"}, "notes_on_the_results": {"notes": ["The defect's levels aren't settled, since at a charge of +3 and +1 the whole cell rearranged. Started from the same rearrangement, the perfect supercell gains nothing that matters in PBEsol, so the rearrangement is the defect's own, and reaches too far for this cell. The study goes on without counting those runs of the defect, so none of the numbers below is settled.", "VASP then relaxed the perfect cell and eight of the defect's structures in HSE06, on the same lattice. The perfect cell's atoms moved by up to 0.02 Å, which gained 0.05 eV, and the defect's structures were given the same moves beforehand. The valence-band top is the perfect cell's highest level, moved by r²SCAN's step from its k-point to the true top. The gap of 7.81 eV is HSE06's by our DFT code on r²SCAN's structure, plus the 0.03 eV by which relaxing widened it at the cell's k-point.", "As the Fermi level rises through the gap, the defect's charge goes from +2 to 0, then −1. (+2/0) isn't settled: at a charge of +1, a state that holds its electron may be missing. Whatever that state's energy, the charges +2 and 0 cross 0.57 eV above the valence-band top and 7.24 eV below the conduction-band bottom. The charge of 0 may not be stable at all, since the state at a charge of +1 may lie lower. (0/−1) lies 1.70 eV above the valence-band top and 6.11 eV below the conduction-band bottom.", "Counting from the valence-band top, the study from r²SCAN's energies, in HSE06's gap of 7.78 eV on r²SCAN's structure, has (+2/0) unsettled at 0.21 eV; (0/−1) at 2.87 eV. That study's energy at a charge of 0 isn't plain r²SCAN's, whose self-interaction tends to spread a carrier. The trapped hole's energy is taken from its orbital, as calculated in the same structure without that carrier.", "At a charge of −1, it has 4 O at 2.10 Å, where Si had 4 O at 1.61 Å, and lies 0.3 Å off the site. At a charge of 0, with one unpaired electron and 87% of the atoms' spin on one O, it has 3 O at 2.05 to 2.10 Å, where Si had 4 O at 1.61 Å (of which 1 O is now 2.69 Å away), and lies 1.3 Å off the site, and one O atom has moved 0.9 Å away from the defect's site. At a charge of +2, with three unpaired electrons and 83% of the atoms' spin on three O, it has 4 O at 2.06 to 2.40 Å, where Si had 4 O at 1.61 Å (of which 1 O is now 2.80 Å away), and lies 1.7 Å off the site, and 3 O atoms have moved 0.7 to 0.9 Å off their sites.", "At a charge of +1 and 0 the run of a structure that isn't among the stable ones in r²SCAN didn't finish soundly, and is left out.", "The defect's own relaxation in HSE06 gained 0.59 eV at +3, 0.18 eV at +2, 0.03 eV at 0 and 0.02 eV at −1. With self-interaction taken out, the study in r²SCAN traps a hole 2.87 eV from the valence-band top, at a charge of 0. Methods can differ by half an eV or more on such a carrier, even on one structure.", "At a charge of 0 the defect can capture an electron from the conduction-band bottom, which frees 6.11 eV. Its luminescence isn't settled, since its levels aren't, so these numbers are only for information. The atoms then move, by 14.0 amu^½ Å in mass-weighted distance, and give 2.70 eV to phonons, so the emission peaks at 3.40 eV. Of that relaxation, 0.45 eV is the correction for the cell's size, mostly for the ions' polarisation beyond it. The motion and its forces are only those within the cell. By the forces that set off that motion, the phonons' mean energy is 64 meV, and so the Huang–Rhys factor is 42. That makes the band 0.98 eV wide at half its height in the cold, and 1.06 eV at 300 K. The two states' parabolas cross 1.1 eV up, which is the classical barrier to capture without light. Any error in HSE06's gap passes into these energies.", "At a charge of +3 and +1 at least one starting structure didn't settle, or rearranged the whole cell, and is left out. The 4f electrons of Gd are held in the core, so any band edge, level or trapping that they would bring is left out.", "These further numbers aren't settled. States at a charge of +3 and +1 aren't counted, since the whole cell rearranged before the hybrid's own relaxation. If they are counted, then by HSE06's own states, at +3, +2, +1, 0 and −1, (+2/+1) lies 0.97 eV inside the valence band, (+3/+1) lies 0.52 eV above the valence-band top and (+1/−1) lies 1.91 eV above the valence-band top.", "No functional gave this defect settled charges or levels, so there are none to compare."]}, "run_times": {"this_property": ["Our DFT code, r²SCAN single point (9 atoms, 5×5×5 k-mesh): 3 s on 4 vCPUs (AMD EPYC).", "Our DFT code, HSE06 single point with band energies (9 atoms, 4×4×4 k-mesh, bands at 3 k-points): 11 s on 16 vCPUs (AMD EPYC).", "Our DFT code, r²SCAN single point with band energies (9 atoms, 180 k-points, bands at 4 k-points): 4 s on 4 vCPUs (AMD EPYC).", "Our DFT code, r²SCAN DFPT Γ-point phonons, permittivity and Born charges with their ground state (9 atoms, 5×5×5 k-mesh, further k-points of its own for the field's response): 11 s on 16 vCPUs (AMD EPYC).", "pydefect, finite-size charge corrections, 46 runs: 2 to 4 s each on 4 vCPUs (AMD EPYC), summing to 2.1 min.", "Its runs, timed or not, include those on the perfect crystal, and the semilocal search for the defect's structures."]}}